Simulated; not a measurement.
{"formula": "CoPt4Cu5", "space_group": "P-1", "property": "orbital make-up of the electronic states", "method": {"name": "r²SCAN, with Löwdin's projections of the states", "program": "our DFT code", "known_error": "In our tests on 61 crystals, our DFT code and VASP agreed within 0.05 eV on a centre and 1 point on a share nine times in ten, but another choice of orbitals often changes a share by 10 to 60% of itself, and typically moves a centre by 0.1 eV, or by 0.3 for an early metal's d and 0.7 for a metal's p."}, "notes": ["Our DFT code projects the states on free atoms' orbitals, made orthogonal by Löwdin's method, and our own script averages over energy, so counts and shares are approximate.", "A shell's centre is the mean energy of the middle 80% of its filled states, over all its element's atoms, and its marks are the means around their 10% and 90% points. Its count includes its share of the bonds, so a formally empty shell has one too.", "Energies are from the Fermi level, and states are counted down to −12 eV. A shell may have gaps between its marks, so its centre is a mean and needn't be a level. Weight in a distant band can pull a mark far out, and the centre too.", "Densities of states are of both spins, and are converged to about 5%, except beside narrow peaks and in dips. Those at the Fermi level are averaged over about 0.1 eV, so beside a steep edge they take in its tail.", "The rest of the states lies in shells that aren't named, such as most elements' outer s, or in no orbital, as between the atoms. Most metals' empty p shells aren't projected on, so their neighbours' counts and shares take in part of that weight.", "These states are calculated without spin–orbit coupling, which would split Pt 5d.", "The remaining notes are on the crystal's structure and ground state.", "r²SCAN puts the magnetic metals Cr, Fe and Co too low in energy beside many of their compounds, so one that has been made can seem unstable, most of all where that element is among its competing phases.", "r²SCAN can give a metal moments that are too large, or that the real one lacks, and can choose the wrong order."], "values": {"filled_shells": {"Co 3d": {"electrons_per_atom": 7.5, "centre_eV": -3.08, "lower_mark_eV": -5.3, "upper_mark_eV": -0.7}, "Pt 5d": {"electrons_per_atom": 9.2, "centre_eV": -3.27, "lower_mark_eV": -5.6, "upper_mark_eV": -0.8}, "Cu 3d": {"electrons_per_atom": 9.7, "centre_eV": -2.49, "lower_mark_eV": -4.3, "upper_mark_eV": -1.1}}, "states_at_the_fermi_level_per_eV_per_atom": 0.53, "mean_states_per_eV_per_atom_in_ranges_from_the_fermi_level": {"−1.5 to 0 eV": 1.36, "−0.3 to 0 eV": 0.64, "0 to 0.3 eV": 0.47, "0 to 1.5 eV": 0.4}, "shares_at_the_fermi_level_percent": {"Pt 5d": 43, "Cu 3d": 19, "Co 3d": 16, "the rest": 21}, "states_at_the_fermi_level_per_eV_per_atom_of_its_element": {"Co 3d": 0.87, "Pt 5d": 0.57, "Cu 3d": 0.2}}, "structure": {"cell": {"a": 4.466, "b": 5.244, "c": 6.088, "alpha": 76.49, "beta": 74.01, "gamma": 77.46}, "sites": [["Co", "1a", 0, 0, 0], ["Pt", "2i", 0.1892, 0.2982, 0.6075], ["Pt", "2i", 0.3934, 0.1035, 0.1972], ["Cu", "1c", 0, 0.5, 0], ["Cu", "2i", 0.2057, 0.7921, 0.6044], ["Cu", "2i", 0.4069, 0.5947, 0.1973]], "relaxed_in": "r²SCAN", "starting_structure": "a calculated one from the Alexandria database"}, "ground_state": {"method": "r²SCAN", "program": "our DFT code", "energy_above_hull_meV_per_atom": 28, "magnetic_order": "ferromagnetic"}, "notes_on_the_results": {"notes": ["Within 1.5 eV of the Fermi level the density of states, per eV and atom and averaged over about 0.1 eV, is highest (2.16) at the lower end of that range. Within 1.5 eV of the Fermi level it is lowest (0.28) at the upper end of that range."]}, "run_times": {"this_property": ["Our DFT code, r²SCAN single point with density of states (10 atoms, 378 k-points, 2,496-point k-mesh for the density of states, spin-polarised): 4.0 min on 16 vCPUs (AMD EPYC)."]}}